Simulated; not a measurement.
{"stack_from_the_bottom_up": "Ir2Si-terminated IrSi(101) | about 7.5 O atoms per nm² | Ir2Si-terminated IrSi(101)", "subject": "The electrical resistance and the adhesion of a join that holds foreign atoms, such as an etch, a precursor or the air leaves, as at the floor of a via in a chip's wiring.", "series": ["Conductors on both sides of about 7.5 O atoms per nm² (what changes is the conductor)", "O between two crystals of Ir2Si-terminated IrSi(101) (what changes is its amount)", "About 7.5 foreign atoms per nm² between two crystals of Ir2Si-terminated IrSi(101) (what changes is their element)"], "method": {"structure": "Plane-wave PAW r²SCAN in our DFT code, at 0 K, with a smooth cutoff centred on 570 eV and no spin–orbit coupling. The slab has 150 atoms and 82 Å², with vacuum beyond it and a dipole correction. Its crystals share one plane lattice, at which each bulk was relaxed along the normal. Each lead's outer planes keep that bulk's spacing, and the upper ones move as one block. The rest was relaxed with 10 k-points in the plane and 0.2 eV of Gaussian smearing, without spin.", "search": "The learned potentials PET-MAD-XS and PET-MAD proposed forms, in 3,015 relaxations and short anneals. Those varied each crystal's translation and twin, the foreign atoms' places, those of a compound's unlike atoms, and the number of each lead's atoms at its face (by whole formula units), which come from or go to its bulk. The first, independent searches ended 0.03, 0.04, 0.60 and 0.67 J/m² over PET-MAD's lowest, and others went on from their forms, so a lower one may well exist. r²SCAN relaxed 14 forms, and the lowest that kept both leads' crystals whole is given. The faces, their orientation and the repeat were chosen, and the foreign atoms were kept at the join and from forming a gas's molecules, so their loss wasn't tried.", "resistance": "Landauer transmission at zero bias between two semi-infinite perfect crystals, from plane-wave PAW DFT in our DFT code, in r²SCAN, PBEsol, LAK (the meta-GGA of Lebeda, Aschebrock and Kümmel) and PBEsol+SOC (with spin–orbit coupling), all on one structure. The junction's potential comes from a slab of 258 atoms, with about 15 Å or more of each crystal, k-points that span 38 Å or more, a Gaussian smearing of 0.1 eV and no search for lower electronic states. Each crystal's potential comes from a bulk run of its own. The plane waves fade out smoothly around 570 eV in r²SCAN, 510 eV in PBEsol, 570 eV in LAK and 510 eV in PBEsol+SOC. The conductance per area, G, is averaged over the electrons' energies at 300 K, with the atoms at rest, and is summed over 62 inequivalent k-points in r²SCAN, on a fixed mesh of 12×10. With G₁ and G₂ the perfect crystals' ballistic conductances, the specific resistance is 1/G − (1/G₁ + 1/G₂)/2, a formula that takes the arriving electrons' directions to be randomised. 1 fΩ m² is 10⁻¹⁵ Ω m².", "adhesion": "The work of separation is the least that was found for a cut at the join, with the foreign atoms free to take any place on either face, so a fast crack may need more. The leads' atoms only relax after each such move, though that can rebuild a face. None comes from or goes to the bulk on parting, so the faces keep any vacancies of the join. The potentials relaxed 997 partings, and r²SCAN their best 6. Those came from two independent searches, whose works differed by 0.02 J/m² (0.6%). They tried other places for the foreign atoms only in cuts that ran among them or within about a plane of the nearest, though then from any depth, and only relaxed the other cuts. Each half keeps the stack's plane lattice, and was shaken and relaxed by r²SCAN, with no other search for reconstructions. The energies are single points with 20 k-points and 0.15 eV of smearing, extrapolated to none, each with a search for lower electronic states, which tries other magnetic orders in r²SCAN only. PBEsol and RPBE use r²SCAN's structures, scaled evenly to their own mean volume of the two leads."}, "checks_and_errors": {"resistance": "This method missed its lab check. On sharp joins of 27 pairs of elemental metals, the main method differed from the resistances measured in cold, mostly sputtered multilayers by a factor of 1.8 on average, with 16 too high, and several off by over threefold. A magnet counted by a quarter of the sum of its two spins' resistances. Without the 4 pairs that mix most in those samples the mean factor was 1.6. Where two pairs' measurements differ by over 75%, it ordered them rightly 83% of the time. Through a layer of h-BN it was many orders of magnitude under the one measurement, whose transferred sheet may not have been in clean contact. We found no usable measurement for a conducting liner, a residue or a compound's join. As a second code, SIESTA with TBtrans repeated 88 of our smaller junctions in PBEsol, on the same structures and by the same formula. Of those, 53 had a liner or residue, and 81 were drawn at random. It gave no result on 2 more. It hadn't finished 2 more. Our DFT code's whole resistance differed from SIESTA's by a median 1.9%, and by at most 17%.", "adhesion": "Works of adhesion missed our lab check, on 12 similar pairs, nearly all with Cu. Clean cells at 0 K differed from the measurements, most of which were made hot, by 99% of their size on average (10 too high).", "our_tests_of_these_stacks": "In 12 stacks, longer leads with refined k-points moved the resistance by under 4%, but by 9% through graphene. In eight, denser k-points moved the work by under 1%. The structure is far less sure. Nearly tied forms have differed twofold in resistance. In ten such joins a repeat of 1.6 to 2 times the area, with nearly the same amount, changed the resistance by a median 11% and by up to 33%. It changed the work by a median 11% and by up to 43%, except that the weakest join's doubled. Those changes include any misses of the searches. In 12 drawn at random, a search of twice the effort from another seed ended over 0.01 J/m² lower twice and higher twice, by up to 0.09 J/m² (about 4% of a typical work). ", "limits": "A join with foreign atoms is in the lowest form that was found with the conductors' faces free to rearrange, and not as a process would leave it. Leads of one conductor are aligned or twinned, so their clean join has no ordinary grain boundary and little or no resistance, whereas two conductors' has its own. The repeat is too small for wide islands. Semilocal functionals can make an oxide or a halide conduct too well."}, "layers_in_r²SCAN": {"lower IrSi": {"crystal": "MnP type", "axes_of_its_indices_A": [5.5, 3.3, 6.3], "surface_cells": 3, "principal_strains_in_the_plane_percent": [0.0, 0.0], "strain_along_the_normal_percent": 0.0}, "O": {"atoms": {"O": 6}, "atoms_per_nm2": 7.3, "range_of_their_heights_A": 1.85}, "upper IrSi": {"crystal": "MnP type", "axes_of_its_indices_A": [5.5, 3.3, 6.3], "surface_cells": 3, "principal_strains_in_the_plane_percent": [0.0, 0.0], "strain_along_the_normal_percent": 0.0, "least_angle_between_its_closest_rows_and_those_of_the_crystal_below_deg": 0, "orientation": "the lower lead's"}, "the_conductor's_atoms_at_the_join_beyond_two_perfect_faces": 0}, "resistance": {"by_method": {"r²SCAN": {"specific_resistance_fOhm_m2": 12.0, "conductance_per_fOhm_m2": 0.06209, "perfect_crystal's_ballistic_conductance_per_fOhm_m2": 0.246, "percent_of_channels_reflected": 74.7, "change_in_the_resistance_on_every_other_k_point_percent": 3.6}, "PBEsol": {"specific_resistance_fOhm_m2": 11.5, "conductance_per_fOhm_m2": 0.06469, "perfect_crystal's_ballistic_conductance_per_fOhm_m2": 0.255, "percent_of_channels_reflected": 74.6, "change_in_the_resistance_on_every_other_k_point_percent": 2.1}, "LAK": {"specific_resistance_fOhm_m2": 12.7, "conductance_per_fOhm_m2": 0.05905, "perfect_crystal's_ballistic_conductance_per_fOhm_m2": 0.238, "percent_of_channels_reflected": 75.2, "change_in_the_resistance_on_every_other_k_point_percent": 4.9}, "PBEsol+SOC": {"specific_resistance_fOhm_m2": 10.8, "conductance_per_fOhm_m2": 0.06739, "perfect_crystal's_ballistic_conductance_per_fOhm_m2": 0.248, "percent_of_channels_reflected": 72.8, "change_in_the_resistance_on_every_other_k_point_percent": -2.7}}, "range_across_methods_as_percent_of_their_mean": 16.4, "what_it_adds_to_a_via_of_10_by_10_nm_in_r²SCAN_ohm": 120}, "adhesion": {"the weakest cut": {"work_of_separation_J_m2": {"r²SCAN": 3.01, "PBEsol": 3.18, "RPBE": 2.26}, "O_atoms_on_each_half": {"lower": 3, "upper": 3}, "outer_layers_of_each_relaxed_half_ending_at_its_face": {"lower": "6 Ir + 6 Si (over 1.0 Å) / 7 Ir + 3 Si (over 1.2 Å) / 3 Si + 2 O / 1 O", "upper": "6 Ir + 6 Si (over 1.0 Å) / 6 Si + 5 Ir + 3 O (over 1.8 Å)"}, "work_functions_of_the_parted_faces_in_r²SCAN_eV": {"lower half": 5.07, "upper half": 4.56}}}, "other_low_forms": [{"r²SCAN_energy_over_the_given_form_J_m2": 0.1, "r²SCAN_specific_resistance_fOhm_m2": 12.1, "doubts": ["Some of these results are doubtful; see the notes after them."], "notes_on_the_results": {"doubts": ["In r²SCAN: a crystal's potential in the slab strays from its bulk's by over 0.15 eV somewhere, so the slab may be too short."]}}, {"r²SCAN_energy_over_the_given_form_J_m2": 0.107, "r²SCAN_specific_resistance_fOhm_m2": 14.4, "doubts": ["Some of these results are doubtful; see the notes after them."], "notes_on_the_results": {"doubts": ["In r²SCAN: a crystal's potential in the slab strays from its bulk's by over 0.15 eV somewhere, so the slab may be too short."]}}], "with_copper_for_comparison": {"Cu(111) | about 7.5 O atoms per nm² | Cu(111)": {"specific_resistance_fOhm_m2": {"r²SCAN": 1.27, "PBEsol": 1.19, "LAK": 1.32}, "work_of_separation_J_m2": {"r²SCAN": 1.55, "PBEsol": 1.49, "RPBE": 0.67}}}, "bonds_and_charges_in_r²SCAN": {"O": {"its_atoms": {"O": {"atoms": 6, "mean_bader_charge_e": -1.7, "mean_hirshfeld_moment_muB": 0.0}}, "their_neighbours": {"O-O": {"shortest_A": 2.47}, "O-Si": {"shortest_A": 1.59, "within_2.12_A": {"for_each_atom": 2.2, "mean_A": 1.66}}, "O-Ir": {"shortest_A": 3.04}}, "the_leads'_atoms_within_its_range_of_heights": {"Si": {"atoms": 6, "mean_bader_charge_e": 2.06, "mean_hirshfeld_moment_muB": 0.0}}, "the_leads'_atoms_that_it_touches_beyond_that_range": {"Si": {"atoms": 5, "mean_bader_charge_e": 2.32, "mean_hirshfeld_moment_muB": 0.0}}}, "the leads' deeper relaxed planes": {"lower IrSi": {"Si": {"atoms": 12, "mean_bader_charge_e": 1.37, "mean_hirshfeld_moment_muB": 0.0}, "Ir": {"atoms": 12, "mean_bader_charge_e": -1.28, "mean_hirshfeld_moment_muB": 0.0}}, "upper IrSi": {"Si": {"atoms": 12, "mean_bader_charge_e": 1.34, "mean_hirshfeld_moment_muB": 0.0}, "Ir": {"atoms": 12, "mean_bader_charge_e": -1.35, "mean_hirshfeld_moment_muB": 0.0}}}, "net_bader_charge_e_per_nm2": {"O": -12.5}}, "notes": ["From the bottom up, the repeat's layers of atoms around the O are 6 Ir + 6 Si (over 0.9 Å) / 12 Ir + 12 Si + 6 O (over 4.6 Å) / 6 Ir + 6 Si (over 0.8 Å), with 3.5 and 3.5 Å between their mean heights. The plane there that the fewest bonds between the leads' atoms cross has 64% as many as in the lower crystal, counting a bond as fading from 2.48 to 2.76 Å.", "In r²SCAN, PBEsol, LAK and PBEsol+SOC: a crystal's potential in the slab strays from its bulk's by over 0.15 eV somewhere, so the slab may be too short.", "r²SCAN found moments of up to 0.5 μB in the lower half, counting the slab's far faces.", "RPBE found moments of up to 0.3 μB in the lower half, counting the slab's far faces."], "structure": {"about": "The relaxed slab. Its first 36 atoms and its next 36 are perfect crystal, which the lower and the upper lead continue.", "cell_A": [[8.978, 0.0, 0.0], [-3.537, 9.0969, 0.0], [0.0, 0.0, 38.0]], "atoms_A": [["Si", 4.216, 8.62, 11.39], ["Si", 6.574, 2.556, 11.39], ["Si", 5.395, 5.588, 11.39], ["Si", 0.869, 7.319, 10.866], ["Si", 3.227, 1.255, 10.866], ["Si", 2.048, 4.287, 10.866], ["Ir", 3.098, 6.441, 10.664], ["Ir", 5.456, 0.376, 10.664], ["Ir", 4.277, 3.408, 10.664], ["Ir", -1.4, 6.437, 10.652], ["Ir", 0.958, 0.372, 10.652], ["Ir", -0.221, 3.405, 10.652], ["Ir", 0.996, 5.623, 8.959], ["Ir", -0.183, 8.656, 8.959], ["Ir", 2.175, 2.591, 8.959], ["Ir", 5.476, 5.62, 8.947], ["Ir", 4.297, 8.652, 8.947], ["Ir", 6.655, 2.587, 8.947], ["Si", -1.274, 4.741, 8.745], ["Si", -2.452, 7.773, 8.745], ["Si", -0.095, 1.709, 8.745], ["Si", 4.358, 3.44, 8.221], ["Si", 3.179, 6.472, 8.221], ["Si", 5.537, 0.408, 8.221], ["Si", 0.795, 7.29, 7.238], ["Si", 3.153, 1.226, 7.238], ["Si", 1.974, 4.258, 7.238], ["Si", 6.427, 5.989, 6.714], ["Si", 5.248, 9.022, 6.714], ["Si", 7.606, 2.957, 6.714], ["Ir", -0.323, 5.111, 6.511], ["Ir", -1.502, 8.143, 6.511], ["Ir", 0.856, 2.078, 6.511], ["Ir", 4.157, 5.107, 6.5], ["Ir", 2.978, 8.139, 6.5], ["Ir", 5.336, 2.075, 6.5], ["Si", 1.949, 2.501, 25.661], ["Si", 0.77, 5.533, 25.661], ["Si", -0.409, 8.565, 25.661], ["Si", 5.296, 3.802, 26.185], ["Si", 4.117, 6.834, 26.185], ["Si", 6.475, 0.77, 26.185], ["Ir", 3.067, 4.681, 26.387], ["Ir", 1.888, 7.713, 26.387], ["Ir", 4.246, 1.648, 26.387], ["Ir", -1.413, 4.684, 26.399], ["Ir", -2.592, 7.717, 26.399], ["Ir", -0.234, 1.652, 26.399], ["Ir", 5.169, 5.498, 28.092], ["Ir", 3.99, 8.53, 28.092], ["Ir", 6.348, 2.466, 28.092], ["Ir", 0.689, 5.502, 28.104], ["Ir", -0.49, 8.534, 28.104], ["Ir", 1.868, 2.469, 28.104], ["Si", -1.539, 6.38, 28.306], ["Si", 0.819, 0.316, 28.306], ["Si", -0.36, 3.348, 28.306], ["Si", 1.807, 7.681, 28.83], ["Si", 4.165, 1.617, 28.83], ["Si", 2.986, 4.649, 28.83], ["Si", 5.37, 3.831, 29.813], ["Si", 4.191, 6.863, 29.813], ["Si", 6.549, 0.799, 29.813], ["Si", -0.262, 5.132, 30.338], ["Si", -1.441, 8.164, 30.338], ["Si", 0.917, 2.1, 30.338], ["Ir", 6.488, 6.011, 30.54], ["Ir", 5.309, 9.043, 30.54], ["Ir", 7.666, 2.978, 30.54], ["Ir", 2.008, 6.014, 30.551], ["Ir", 0.829, 9.047, 30.551], ["Ir", 3.187, 2.982, 30.551], ["Ir", -0.998, 8.062, 17.249], ["Ir", 1.165, 2.491, 17.309], ["Ir", 7.544, 3.243, 17.036], ["Ir", 0.287, 5.345, 17.262], ["Ir", 6.539, 5.699, 17.17], ["Si", 1.484, 4.149, 19.015], ["Si", 7.254, 1.362, 18.394], ["Si", 5.763, 3.735, 18.436], ["Si", 2.4, 6.104, 16.484], ["Si", 3.328, 3.107, 16.56], ["Si", 2.022, 0.815, 15.637], ["Si", 1.042, 3.981, 15.421], ["Si", 0.02, 6.876, 15.434], ["Si", 4.425, 8.574, 14.916], ["Si", 6.499, 2.769, 14.966], ["Si", 5.382, 5.507, 15.161], ["Ir", -2.325, 7.528, 14.892], ["Ir", -0.109, 1.894, 14.842], ["Ir", -1.202, 4.865, 14.762], ["Ir", 2.155, 7.661, 14.738], ["Ir", 4.245, 1.856, 14.819], ["Ir", 3.226, 4.714, 14.77], ["Ir", 4.482, 6.916, 13.115], ["Ir", 6.763, 0.9, 13.16], ["Ir", 5.57, 3.957, 13.103], ["Ir", -0.029, 6.927, 13.052], ["Ir", 2.211, 0.834, 13.17], ["Ir", 1.063, 3.977, 13.051], ["Si", 2.187, 6.071, 12.84], ["Si", 4.476, 0.013, 12.914], ["Si", 3.259, 3.009, 12.853], ["Si", -1.232, 4.767, 12.331], ["Si", -2.347, 7.797, 12.409], ["Si", -0.003, 1.745, 12.394], ["Ir", -0.367, 5.115, 20.013], ["Ir", 5.935, 5.652, 19.877], ["Ir", 4.909, 8.89, 19.768], ["Ir", -1.456, 7.836, 20.013], ["Ir", 0.51, 2.307, 20.058], ["Si", 4.877, 7.086, 18.056], ["Si", 0.434, 7.071, 18.939], ["Si", 3.816, 4.944, 20.827], ["Si", 2.801, 8.135, 20.507], ["Si", 4.677, 1.706, 20.483], ["Si", 7.659, 1.268, 21.6], ["Si", 6.236, 4.095, 21.609], ["Si", 5.068, 7.182, 21.531], ["Si", 1.836, 2.481, 22.02], ["Si", 0.76, 5.564, 21.997], ["Si", -0.335, 8.498, 21.985], ["Ir", -0.621, 3.448, 22.308], ["Ir", -1.641, 6.301, 22.245], ["Ir", 0.896, 0.181, 22.126], ["Ir", 4.157, 3.097, 22.245], ["Ir", 2.86, 6.578, 22.288], ["Ir", 5.393, 0.345, 22.214], ["Ir", 1.733, 4.182, 23.872], ["Ir", 0.541, 7.213, 23.929], ["Ir", 2.924, 1.085, 23.936], ["Ir", 6.158, 4.286, 23.996], ["Ir", 5.085, 7.205, 23.967], ["Ir", 7.536, 1.036, 23.956], ["Si", 3.945, 5.067, 24.124], ["Si", 2.842, 8.082, 24.223], ["Si", 5.288, 2.023, 24.194], ["Si", -1.607, 6.364, 24.688], ["Si", 0.788, 0.283, 24.652], ["Si", -0.468, 3.313, 24.682], ["O", 4.317, 3.396, 17.792], ["O", 3.406, 6.535, 17.66], ["O", 1.823, 7.825, 19.243], ["O", 5.936, 2.216, 19.407], ["O", 3.623, 1.344, 19.329], ["Si", 2.122, 0.86, 18.889], ["Ir", 0.026, 0.008, 16.995], ["Si", 4.418, -0.006, 16.319], ["Ir", 6.505, 0.821, 16.229], ["O", 2.897, 4.692, 19.512]]}, "run_times": ["r²SCAN relaxation of a bulk crystal, in our DFT code (8 atoms): 45 s on 8 vCPUs (AMD EPYC).", "r²SCAN relaxation of the bulk crystals on their common plane lattice, in our DFT code (8 atoms): 128 s on 16 vCPUs (Intel Xeon).", "search for the stack's forms with the learned potentials PET-MAD-XS and PET-MAD, 10 runs (148 to 150 atoms): 2,088 to 7,512 s each on 16 vCPUs (AMD EPYC, Intel Xeon).", "r²SCAN relaxation of the stack, in our DFT code, 14 runs (146 to 152 atoms): 28 to 60 s each on one H100.", "r²SCAN single point of a strained bulk crystal, in our DFT code (8 atoms): 894 s on 16 vCPUs (Intel Xeon).", "r²SCAN single point, in our DFT code, 4 runs (76 to 150 atoms): 80 to 204 s each on one H100.", "search for the weakest cut with the learned potentials PET-MAD-XS and PET-MAD, 2 runs (150 atoms): 453 to 1,046 s each on 16 vCPUs (AMD EPYC).", "r²SCAN relaxation of one of the parted halves, in our DFT code, 13 runs (74 to 76 atoms): 160 to 1,240 s each on 16 vCPUs (AMD EPYC, Intel Xeon, Intel Xeon 6975P-C).", "r²SCAN single point, in our DFT code, 2 runs (74 to 76 atoms): 4,551 to 7,844 s each on 16 vCPUs (Intel Xeon).", "r²SCAN single point, in our DFT code, in which at least one calculation stopped for want of memory (76 atoms): 2,079 s on 16 vCPUs (Intel Xeon).", "PBEsol relaxation of a bulk crystal, in our DFT code (8 atoms): 86 s on 16 vCPUs (Intel Xeon).", "PBEsol single point, in our DFT code, 2 runs (74 to 76 atoms): 987 to 1,619 s each on 16 vCPUs (Intel Xeon).", "RPBE relaxation of a bulk crystal, in our DFT code (8 atoms): 26 s on 16 vCPUs (AMD EPYC).", "RPBE single point, in our DFT code, 2 runs (74 to 76 atoms): 3,186 to 3,268 s each on 16 vCPUs (Intel Xeon).", "PBEsol single point, in our DFT code (150 atoms): 37 s on one H100.", "RPBE single point, in our DFT code (150 atoms): 74 s on one H100.", "r²SCAN transmission in our DFT code, 5 runs (258 atoms): 157 to 643 s each on one H100.", "PBEsol transmission in our DFT code (258 atoms): 130 s on one H100.", "LAK transmission in our DFT code (258 atoms): 160 s on one H100.", "PBEsol+SOC transmission in our DFT code (258 atoms): 1,182 s on one H100."]}